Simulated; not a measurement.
{"formula": "SmAlO3", "space_group": "Pnma", "property": "the elastic constants, and the bulk, shear and Young's moduli", "method": {"name": "small strains, starting from the crystal as relaxed in optB88-vdW", "program": "VASP 6.6.1", "run_in": "optB88-vdW", "as_run": ["VASP strained the relaxed crystal, in optB88-vdW."], "in_general": "The cell is strained slightly along each independent direction, its atoms are relaxed, and the elastic constants are read from the stresses, in the ground state's own method and magnetic order. The moduli are Hill's means for a dense polycrystal at 0 K. They say how a perfect crystal gives at first, and nothing of when it yields or breaks. Our DFT code, VASP or ABINIT gives the forces and stresses, and our own scripts fit the constants to them. Outside our DFT code they also relax the atoms, and they correct VASP's stress for its cutoff.", "caveats": ["Our PAW files hold the 4f electrons of Sm in the core, as those of a trivalent ion, so its 4f moments and levels are left out unless a method treats that shell by name."]}, "notes": ["VASP strained the relaxed crystal, in optB88-vdW."], "values": {"bulk_modulus_in_GPa": 188, "shear_modulus_in_GPa": 116, "Young's_modulus_in_GPa": 289}, "structure": {"cell": {"a": 5.327, "b": 7.514, "c": 5.311}, "sites": [["Sm", "4c", 0.0317, 0.25, 0.4925], ["Al", "4a", 0, 0, 0], ["O", "4c", 0.4888, 0.25, 0.5692], ["O", "8d", 0.2206, 0.537, 0.7213]], "relaxed_in": "optB88-vdW", "starting_structure": "a measured one from the Crystallography Open Database"}, "notes_on_the_results": {"notes": ["Elastic constants in GPa (atoms relaxed under strains of about 1%, x along a and y in the plane of a and b): C₁₁ = 292, C₁₂ = 105, C₁₃ = 110, C₂₂ = 319, C₂₃ = 146, C₃₃ = 379, C₄₄ = 141, C₅₅ = 96.3, C₆₆ = 143.", "A polycrystal, by Hill's mean: bulk modulus 188 GPa, shear modulus 116 GPa, Young's modulus 289 GPa, Poisson's ratio 0.24."]}, "run_times": {"this_calculation": ["The learned potential PET-OMat, finite-difference Hessian to precondition DFT's relaxation, 7 runs (20 atoms): 7 to 15 s each on 4 vCPUs, summing to 59 s.", "VASP, optB88-vdW relaxation in a fixed cell for the elastic constants, 7 runs (20 atoms, 96 k-points): from 2.0 min (2 steps) to 4.8 min (3 steps) on 32 vCPUs, summing to 20 min.", "Together these used 10 vCPU-hours."]}}